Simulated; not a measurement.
{"formula": "HgSnBi2", "space_group": "R-3m", "property": "Bader charges", "method": {"name": "r²SCAN+rVV10, with Bader's analysis of the density", "program": "our DFT code", "known_error": "In our tests on over 100 crystals, our DFT code's and VASP's mean charges of an element differed by 0.01 e in the median, and by about 0.3 e at most, in perchlorates, where our DFT code's match a calculation with all the electrons."}, "notes": ["A Bader charge is not an oxidation state: in a salt it's usually smaller, and in an alloy it also counts how the atoms share the space.", "Our own script averages the atoms' charges, and gives any maximum of the density on a bond between two like atoms of a non-metal or metalloid to those atoms.", "Electrons between the atoms, as in an electride, count as an atom's unless the density has a maximum there.", "The values leave out spin–orbit coupling."], "structure": {"cell": {"a": 4.378, "c": 21.464}, "sites": [["Hg", "3a", 0, 0, 0], ["Sn", "3b", 0, 0, 0.5], ["Bi", "6c", 0, 0, 0.2509]], "relaxed_in": "r²SCAN+rVV10", "starting_structure": "a calculated one from the Alexandria database"}, "values": {"mean_charges_e": {"Hg": -0.24, "Sn": 0.1, "Bi": 0.07}, "mean_basin_volumes_Å3": {"Hg": 27.8, "Sn": 28.2, "Bi": 31.4}}, "ground_state": {"method": "r²SCAN+rVV10", "program": "our DFT code", "energy_above_hull_meV_per_atom": 100, "magnetic_order": "none"}, "run_times": {"this_property": ["Our DFT code, r²SCAN+rVV10 single point with Bader charges (4 atoms, 2,025 k-points): 22 s on 4 vCPUs (AMD EPYC)."]}}